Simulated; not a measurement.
{"formula": "GdReB4", "space_group": "Pbam", "property": "Bader charges", "method": {"name": "r²SCAN, with Bader's analysis of the density", "program": "our DFT code", "known_error": "In our tests on over 100 crystals, our DFT code's and VASP's mean charges of an element differed by 0.01 e in the median, and by about 0.3 e at most, in perchlorates, where our DFT code's match a calculation with all the electrons."}, "notes": ["Sites are numbered by element in the order of the structure's list, and are given only where an element's atoms differ by 0.05 e or more.", "A Bader charge is not an oxidation state: in a salt it's usually smaller, and in an alloy it also counts how the atoms share the space.", "Our own script averages the atoms' charges, and gives any maximum of the density on a bond between two like atoms of a non-metal or metalloid to those atoms.", "Electrons between the atoms, as in an electride, count as an atom's unless the density has a maximum there.", "The values leave out spin–orbit coupling.", "The remaining notes are on the crystal's structure and ground state.", "r²SCAN can choose the wrong magnetic order in a metal."], "caution": "The crystal's structure or ground state is in some doubt; see the notes after the results.", "values": {"mean_charges_e": {"Gd": 1.63, "Re": 0.37, "B": -0.5}, "charges_of_unlike_sites_e": {"B1": -0.49, "B2": -0.52, "B3": -0.46, "B4": -0.53}, "mean_basin_volumes_Å3": {"Gd": 14.2, "Re": 14.6, "B": 8.5}}, "structure": {"cell": {"a": 5.99, "b": 11.589, "c": 3.626}, "sites": [["Gd", "4g", 0.1254, 0.1505, 0], ["Re", "4g", 0.1312, 0.4135, 0], ["B", "4h", 0.0235, 0.6912, 0.5], ["B", "4h", 0.1133, 0.5468, 0.5], ["B", "4h", 0.1381, 0.9683, 0.5], ["B", "4h", 0.2149, 0.8159, 0.5]], "relaxed_in": "r²SCAN", "starting_structure": "a calculated one from the Materials Project"}, "ground_state": {"method": "r²SCAN", "program": "our DFT code", "energy_above_hull_meV_per_atom": 0, "magnetic_order": "antiferromagnetic", "kind_of_order_is_decided_in_this_method": false}, "notes_on_the_results": {"notes": ["The remaining notes are on the crystal's structure and ground state.", "The magnetic order is undecided, since the lowest states are too close to rank with confidence."]}, "run_times": {"this_property": ["Our DFT code, r²SCAN single point with Bader charges (48 atoms, 180 k-points, spin-polarised): 1.8 min on 16 vCPUs (AMD EPYC)."]}}